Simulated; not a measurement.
{"formula": "LaNb3O9", "space_group": "C2", "property": "piezoelectric response", "method": {"name": "r²SCAN, from the Berry phases and stresses of strained cells, the Born charges and the vibrations at Γ, at 0 K", "program": "dft", "known_error": "In our tests of r²SCAN on three crystals like wurtzite, d₃₃ was 2 to 20% from the measured one, and a soft crystal's coefficients, or those whose electrons' and atoms' parts largely cancel, can be much further off."}, "notes": ["The coefficients are the independent ones of one domain, in Voigt's notation, with x along a and y in the plane of a and b. e is for a held strain, and d for a free crystal. Both change sign in the inverted crystal.", "The remaining notes are on the crystal's structure and ground state.", "The gap in r²SCAN is typically 20 to 30% too narrow, by our tests."], "caution": "Some of these results are doubtful; see the notes after them.", "values": {"largest_longitudinal_e_C_per_m2": 9.14, "largest_longitudinal_d_pC_per_N": null, "largest_shear_d_pC_per_N": null, "size_of_hydrostatic_d_pC_per_N": 28.0, "largest_longitudinal_g_mV_m_per_N": 58.8, "largest_thickness_coupling_k2_percent": 38.5, "largest_shear_thickness_coupling_k2_percent": 63.1, "largest_clamped_film_e31f_C_per_m2": 9.15, "largest_harvesting_figure_GPa": 55.9, "e_C_per_m2": {"e14": 1.98, "e16": 7.96, "e21": 0.26, "e22": 5.66, "e23": 3.69, "e25": 1.47, "e34": 6.6, "e36": 0.14}, "d_pC_per_N": null, "elastic_constants_GPa": {"C11": 324, "C12": 138, "C13": 133, "C22": 207, "C23": 103, "C33": 254, "C44": 49.9, "C55": 66.0, "C66": 35.2, "C15": -32.3, "C25": -17.7, "C35": 6.3, "C46": -0.1}}, "structure": {"cell": {"a": 16.776, "b": 5.578, "c": 9.688, "beta": 125.5}, "sites": [["La", "4c", 0.1691, 0, 0.3373], ["Nb", "4c", 0.0755, 0.501, 0.4109], ["Nb", "4c", 0.0844, 1.0042, 0.9174], ["Nb", "4c", 0.2479, 1.0007, 0.762], ["O", "2a", 0, 0.9838, 0], ["O", "2b", 0, 0.4761, 0.5], ["O", "4c", 0.0092, 0.2203, 0.2527], ["O", "4c", 0.009, 0.7403, 0.249], ["O", "4c", 0.164, 0.7403, 0.0972], ["O", "4c", 0.1659, 0.2214, 0.0984], ["O", "4c", 0.1662, 0.978, 0.8364], ["O", "4c", 0.1734, 0.2219, 0.5761], ["O", "4c", 0.1736, 0.7238, 0.5767], ["O", "4c", 0.1751, 0.4663, 0.3512]], "relaxed_in": "r²SCAN", "starting_structure": "a calculated one from the Alexandria database"}, "ground_state": {"method": "r²SCAN", "program": "dft", "energy_above_hull_meV_per_atom": 25, "magnetic_order": "none"}, "notes_on_the_results": {"notes": ["Strain coefficients, for a free crystal, as calculated but too unsure to count: d₁₄ = 40.0, d₁₆ = 226, d₂₁ = −15.1, d₂₂ = 35.8, d₂₃ = 7.3, d₂₅ = 23.8, d₃₄ = 132 and d₃₆ = 4.3 pC/N.", "The longitudinal e is largest in size along (x, y, z) = (0.49, 0.68, 0.54), at +9.14 C/m². Of that, −0.09 comes from the electrons with the atoms held, and +9.23 from the atoms' shifts.", "A plate's most nearly longitudinal thickness vibration has a coupling k² of up to 38.5%, with the plate's normal along (x, y, z) = (0.26, 0.76, 0.60). Along it, the static permittivity with the cell held is 65.3, and the stiffness against stretching is 208 GPa. A shear thickness vibration's k² is up to 63.1%, with the normal along (x, y, z) = (0.41, 0.00, 0.91). Its motion is along (x, y, z) = (0.00, 1.00, 0.00), with an e of 7.62 C/m² in size and a stiffness at zero field of 47.3 GPa. The static permittivity along that normal is 81.0.", "In a film that its substrate holds in the plane, the transverse coefficient e₃₁,f, which is the charge on its faces for a stretch in the plane, is up to 9.15 C/m² in size, with the film's normal along (x, y, z) = (0.77, 0.55, 0.32). With that normal, e₃₁,f is −9.15 C/m² for a stretch along (x, y, z) = (−0.52, 0.84, −0.18), against −3.66 for one across that. Of the −9.15, −0.02 comes from the electrons with the atoms held, and −9.13 from the atoms' shifts, to which the vibration at 57 cm⁻¹ (57% Nb and 37% O, by kinetic energy) gives −6.09. The harvesting figure e₃₁,f²/ε is up to 55.9 GPa, with the normal along (x, y, z) = (0.41, 0.63, 0.67), where e₃₁,f is 8.08 C/m² in size and the film's relative permittivity is 132.", "The strain coefficients d are too unsure to count one by one, since together they would change by more than a quarter with C₁₁, C₂₂, … C₆₆ each 1 GPa stiffer and the vibrations stiffer by their likely error. Most of that change comes from the vibrations, the lowest of which is at 57 cm⁻¹. So stiffened, the largest longitudinal d would be 70.5 pC/N and the largest shear coefficient would be 158 pC/N. A plate's largest voltage coefficient g is less sensitive, and is 58.8 mV m/N in size, with the field along (x, y, z) = (0.19, 0.83, 0.52). The hydrostatic coefficient, which is the polarisation that an equal pressure on all sides gives, is less sensitive, and is 28.0 pC/N in size. For a field along the polar axis, in whichever sense gives the larger result, the least of the three principal strain coefficients is −20.2 pC/N.", "Those oversensitive figures came out as follows: the largest longitudinal d 94.3 pC/N and the largest shear coefficient 231.0 pC/N.", "The remaining notes are on the crystal's structure and ground state.", "The crystal lies 25 meV per atom above another structure of this formula, one from Alexandria in space group P2_1/m."]}, "run_times": {"this_property": ["r²SCAN DFPT Γ-point phonons, permittivity and Born charges with their ground state (26 atoms, 45 k-points, further k-points of its own for the field's response): 3.4 min on 16 vCPUs (Intel Xeon).", "r²SCAN single point with Berry-phase polarisation, 9 runs (26 atoms, 5×5×5 k-mesh): 22 to 61 s each on 16 vCPUs (Intel Xeon), summing to 6.5 min.", "Together these used 2.6 vCPU-hours."]}}